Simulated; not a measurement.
{"formula": "Ce2Rh6H", "space_group": "Fm-3m", "property": "plasma frequency and Fermi velocity", "method": {"name": "r²SCAN", "program": "The DFT code and BoltzTraP2 26.3.1", "known_error": "In our tests on 28 metals, its plasma frequencies missed the measured ones by 13% in the median and were mostly too high, most of all in the magnets Fe and FeSn, at 1.7 and 2.6 times the measured."}, "notes": ["BoltzTraP2 interpolated the bands from 72 irreducible k-points. The sums over the Fermi surface are at 300 K, without spin–orbit coupling. The plasma frequency is Drude's, unscreened. All electrons are taken to have one mean free path λ, which isn't calculated. Correlations that make electrons heavier are left out.", "Where Ce's 4f states lie at the Fermi level, their correlation can make the real velocity and plasma frequency far lower.", "The remaining notes are on the crystal's structure and ground state.", "r²SCAN leaves the 4f electron of trivalent Ce at the Fermi level, which can make an insulator a metal. A partly filled 4f shell has several states in r²SCAN, and a calculation can end in one that is up to 0.1 eV per atom above the lowest."], "values": {"plasma_frequency_eV": 5.34, "rms_fermi_velocity_1e5_m_per_s": 4.61, "resistivity_times_mean_free_path_1e-16_ohm_m2": 8.29}, "structure": {"cell": {"a": 8.107}, "sites": [["Ce", "8c", 0.25, 0.25, 0.25], ["Rh", "24e", 0.2516, 0, 0], ["H", "4a", 0, 0, 0]], "relaxed_in": "r²SCAN", "starting_structure": "a calculated one from the Alexandria database"}, "ground_state": {"method": "r²SCAN", "program": "dft", "energy_above_hull_meV_per_atom": 0, "magnetic_order": "none"}, "notes_on_the_results": {"notes": ["On their own k-mesh, these sums have 0.76 states per eV and atom at the Fermi level."]}, "run_times": {"this_property": ["r²SCAN single point with band energies, 2 runs (9 atoms, 7×7×7 k-mesh): 8 s (bands at 29 k-points) and 11 s (bands at 72 k-points) on 4 vCPUs (Intel Xeon).", "r²SCAN single point with band energies (9 atoms, 7×7×7 k-mesh, bands at 320 k-points): 9 s on 16 vCPUs (Intel Xeon).", "BoltzTraP2, band interpolation and Boltzmann transport, 2 runs (9 atoms, 9 bands): 6 s (29 irreducible k-points) and 6 s (72 irreducible k-points) on 4 vCPUs (AMD EPYC).", "Together these used 4.5 vCPU-minutes."]}}